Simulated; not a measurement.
{"formula": "Sr2TeBrCl", "space_group": "C2/m", "property": "band gap", "method": {"name": "HSE06, without phonons or spin–orbit coupling, but for the values that name the coupling", "program": "dft", "known_error": "In our tests on 150 semiconductors to which it gave 1 to 4 eV, HSE06 missed the measured gap by 0.3 eV on average, and was up to about 1 eV too narrow in ionic ones."}, "notes": ["The change that spin–orbit coupling makes to the gap is from HSE06 made self-consistent with it.", "In our tests on 16 gaps under 4 eV, HSE06 with the coupling was 0.2 eV narrower than measured on average, and it can be 1 eV narrower in an ionic crystal.", "Coordinates of k are in the reciprocal axes of the conventional cell."], "structure": {"cell": {"a": 16.949, "b": 4.58, "c": 10.253, "beta": 107.33}, "sites": [["Sr", "4i", 0.149, 0, 0.3433], ["Sr", "4i", 0.3407, 0, 0.1787], ["Te", "4i", 0.3067, 0, 0.8509], ["Br", "4i", 0.0358, 0, 0.7221], ["Cl", "4i", 0.3339, 0, 0.4692]], "relaxed_in": "r²SCAN+rVV10", "starting_structure": "a calculated one from the Alexandria database"}, "values": {"band_gap_eV": 3.72, "gap_type": "direct", "valence_top_at": "zone-boundary point k = (1, 0, 0)", "conduction_bottom_at": "zone-boundary point k = (1, 0, 0)", "least_direct_gap_eV": 3.72, "band_gap_with_spin_orbit_eV": 3.59, "least_direct_gap_with_spin_orbit_eV": 3.59}, "ground_state": {"method": "r²SCAN+rVV10", "program": "dft", "energy_above_hull_meV_per_atom": 122, "band_gap_eV": 3.25, "band_gap_with_spin_orbit_eV": 3.14, "magnetic_order": "none"}, "run_times": {"this_property": ["HSE06 single point with band energies, 2 runs (10 atoms): 5 s (10 k-points, bands at 1 k-point) and 8 s (16 k-points, bands at 5 k-points) on 16 vCPUs (AMD EPYC).", "HSE06+SOC single point with band energies (10 atoms, 10 k-points, bands at 1 k-point): 25 s on 16 vCPUs (AMD EPYC).", "Together these used 10 vCPU-minutes."]}}